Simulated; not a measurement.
{"formula": "BaCa2In6O12", "space_group": "P-6", "property": "relaxed structure and formation energy", "method": {"name": "r²SCAN", "program": "dft", "known_error": "On oxides and halides in our tests, it missed measured formation enthalpies by 0.07 eV per atom and volumes by 1% on average. Its competing phases and elements may have used any of our builds. Put on one zero, their energies agreed within 0.13 meV per atom in nine of ten, but about one magnetic run in fifty ended in another state."}, "notes": ["The hull is built from a list of measured and predicted phases of these elements, in the same method. Most of those were relaxed by a learned potential and then loosely by DFT, which in a few left the potential's cell as it was.", "A label such as Ca1 counts that element's sites, in the structure's order.", "The formation energy is relative to bcc Ba, fcc Ca, tetragonal In and O₂ molecules.", "The gap in r²SCAN is typically 20 to 30% too narrow, by our tests."], "values": {"formation_energy_eV_per_atom": -2.238, "energy_above_hull_meV_per_atom": 0, "cohesive_energy_eV_per_atom": 4.84, "band_gap_eV": 2.75, "gap_is_direct": false, "least_direct_gap_eV": 2.76, "density_g_per_cm3": 6.6, "volume_Å3_per_atom": 13.15, "magnetic_order": "none", "dimensions_of_bonding": 3, "is_polar": false, "nearest_neighbours_Å": {"In–O": 2.13, "Ca–O": 2.38, "Ba–O": 2.7}, "neighbours": {"Ba": "9 O (3 at 2.70 and 6 at 2.97 Å)", "Ca1": "9 O (6 at 2.41 and 3 at 3.08 Å)", "Ca2": "6 O at 2.38 Å [CaO₆ trigonal prism]", "In1 and In2": "6 O at 2.13 to 2.27 Å [InO₆ octahedron, angles 81 to 102°]", "O1": "3 In (2 at 2.13 and 1 at 2.15 Å), 1 Ba at 2.70 Å and 1 Ca at 3.08 Å", "O2 and O3": "3 In at 2.18 to 2.27 Å and 2 Ca at 2.38 to 2.41 Å", "O4": "3 In at 2.19 Å and 2 Ba at 2.97 Å"}, "shortest_distances_of_other_pairs_Å": {"Ca–In": 3.18, "Ba–Ba": 3.25, "Ca–Ca": 3.25, "In–In": 3.25, "Ba–In": 3.47}, "lowest_mixture_of_other_formulas": [{"formula": "CaIn2O4", "space_group": "Pnma", "share_of_atoms": 0.667, "formation_energy_eV_per_atom": -2.264, "structure_is_by_analogy": true}, {"formula": "BaIn2O4", "space_group": "P2_1/m", "share_of_atoms": 0.333, "formation_energy_eV_per_atom": -2.17, "structure_is_from": "OQMD"}], "energy_above_that_mixture_meV_per_atom": -5}, "structure": {"cell": {"a": 9.907, "c": 3.249}, "sites": [["Ba", "1a", 0, 0, 0], ["Ca", "1c", "1/3", "2/3", 0], ["Ca", "1f", "2/3", "1/3", 0.5], ["In", "3j", 0.005, 0.3531, 0], ["In", "3k", 0.3525, 0.3482, 0.5], ["O", "3j", 0.1126, 0.8019, 0], ["O", "3j", 0.5316, 0.3975, 0], ["O", "3k", 0.1304, 0.5285, 0.5], ["O", "3k", 0.2859, 0.1017, 0.5]], "relaxed_in": "r²SCAN", "before_relaxation": {"source": "a calculated one from the Materials Project", "space_group": "P3", "cell": {"a": 10.056, "c": 3.292}, "sites": [["Ba", "1a", 0, 0, 0], ["Ca", "1b", "1/3", "2/3", 0.0823], ["Ca", "1c", "2/3", "1/3", 0.5823], ["In", "3d", 0.0054, 0.6517, 0.0829], ["In", "3d", 0.352, 0.0044, 0.5801], ["O", "3d", 0.1103, 0.307, 0.0811], ["O", "3d", 0.1317, 0.6014, 0.5826], ["O", "3d", 0.2884, 0.1865, 0.5796], ["O", "3d", 0.5319, 0.1344, 0.0817]]}}, "notes_on_the_results": {"notes": ["DFT reaches this structure both by itself and after a learned potential has taken the relaxation's first steps. No distortion of lower symmetry was looked for, except any that an order of spins or orbitals brings, so the crystal may be unstable against one.", "The crystal's relaxation began in space group P3 with 21 atoms in the primitive cell, and ended within 0.03 Å of the higher symmetry of space group P-6.", "Through its 9 O, Ba shares faces with 2 Ba and 3 In, edges with 6 In, and corners with 3 Ca and 6 In. Through its 9 O, Ca1 shares faces with 2 Ca and 3 In, edges with 6 In, and corners with 3 Ba and 6 In. Through its 6 O, Ca2 shares faces with 2 Ca, edges with 3 In, and corners with 12 In. Through its 6 O, In1 shares faces with 1 Ba and 1 Ca, edges with 4 In, and corners with 2 Ba, 4 Ca and 4 In (In–O–In 123 to 127°). Through its 6 O, In2 shares edges with 2 Ba, 3 Ca and 4 In, and corners with 2 Ca and 4 In (In–O–In 123 to 127°).", "No other structure of this formula was found to lie lower.", "No moments survive from a start with parallel spins.", "The band gap is indirect, from a point near k = (0, 0, 0.08) to Γ. At their nearest, the two edges' k-points lie 0.15 Å⁻¹ apart. The least direct gap lies at Γ. Here k is in the reciprocal axes of the conventional cell."]}, "run_times": {"relaxation_and_ground_state": ["The learned potential PET-MAD, first guess at the structure, which DFT may not use (21 atoms): 14 s on 4 vCPUs (AMD EPYC).", "r²SCAN single point, 3 runs (21 atoms): from 30 s to 36 s (both of those: 45 k-points, spin-polarised) on 4 vCPUs (Intel Xeon 6975P-C), summing to 98 s.", "r²SCAN relaxation, 2 runs (21 atoms): 19 s (24 k-points, 5 steps) and 31 s (45 k-points, 6 steps) on 4 vCPUs (Intel Xeon 6975P-C).", "r²SCAN single point with band energies (21 atoms, 63 k-points, bands at 68 k-points): 2.2 min on 4 vCPUs (AMD EPYC 7R32).", "r²SCAN single point with band energies (21 atoms, 63 k-points, bands at 9 k-points): 5 s on 16 vCPUs (AMD EPYC).", "Together these used 21 vCPU-minutes."]}}